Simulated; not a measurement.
{"formula": "LaYMn2Si2", "space_group": "P4mm", "property": "altermagnetism and spin splitting", "method": {"name": "r²SCAN", "program": "dft", "known_error": "Its classing of a given order agreed with a second analysis for all 137 antiferromagnets in our tests, so it is as sure as the calculated order and structure."}, "notes": ["These values belong to the calculated collinear order, which may well not be the real one, and another order would have others.", "In the calculated order, spins are opposed in all of the Mn–Mn pairs at 2.91 Å and in none at 4.11 Å. The real crystal's pattern can be another.", "The remaining notes are on the crystal's structure and ground state.", "r²SCAN can give a metal moments that are too large, or that the real one lacks, and can choose the wrong order.", "r²SCAN's large moments on Mn made several metals' volumes over 5% too large in our tests."], "values": {"is_altermagnet": false, "largest_spin_moment_within_a_sphere_μB": 3.6, "best_other_order_less_best_altermagnet_meV_per_magnetic_atom": -21}, "structure": {"cell": {"a": 4.111, "c": 7.377}, "sites": [["La", "1a", 0, 0, 0], ["Y", "1b", 0.5, 0.5, 0.3281], ["Mn", "2c", 0.5, 0, 0.654], ["Si", "1a", 0, 0, 0.4464], ["Si", "1b", 0.5, 0.5, 0.8578]], "relaxed_in": "r²SCAN", "starting_structure": "a calculated one from the Alexandria database"}, "ground_state": {"method": "r²SCAN", "program": "dft", "energy_above_hull_meV_per_atom": 18, "magnetic_order": "antiferromagnetic"}, "notes_on_the_results": {"notes": ["It isn't an altermagnet, since a translation takes one spin's atoms to the other's, which makes the two spins' bands the same at every k-point. Of the orders that were searched, the best altermagnet lies 21 meV per Mn higher. That compares the best order of each sort on the structure and k-points of the search's rougher runs, and so leaves out what each gains by relaxing. The two oppose about the same shares of the near pairs of spins, so a list of orders by those shares may show them as one."]}}